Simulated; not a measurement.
{"formula": "TiMoPd6", "space_group": "Pmm2", "property": "relaxed structure and formation energy", "method": {"name": "r²SCAN", "program": "dft", "known_error": "On alloys and other crystals with few anions or none in our tests, it missed measured formation enthalpies by 0.05 eV per atom and volumes by 1.5% on average. Its competing phases and elements may have used any of our builds. Put on one zero, their energies agreed within 0.13 meV per atom in nine of ten, but about one magnetic run in fifty ended in another state."}, "notes": ["A learned potential took the relaxation's first steps, and DFT finished it. No distortion of lower symmetry was looked for, except any that an order of spins or orbitals brings, so the crystal may be unstable against one.", "The hull is built from a list of measured and predicted phases of these elements, in the same method. Most of those were relaxed by a learned potential and then loosely by DFT, which in a few left the potential's cell as it was.", "In our tests the cohesive energies of 22 transition metals missed by 0.4 eV per atom on average, and a compound carries its elements' errors in proportion.", "The states at the Fermi level are averaged over about 0.1 eV.", "A label such as Pd1 counts that element's sites, in the structure's order.", "The formation energy is relative to ω-Ti (lower in r²SCAN than its usual form), bcc Mo and fcc Pd (ferromagnetic in r²SCAN, unlike the real metal; the moments lower that metal by about 10 meV per Pd atom).", "Our list of phases has no other structure of this formula, so none was compared."], "structure": {"cell": {"a": 4.503, "b": 5.449, "c": 4.83}, "sites": [["Ti", "1a", 0, 0, 0], ["Mo", "1d", 0.5, 0.5, 0.3127], ["Pd", "1b", 0, 0.5, 0.0036], ["Pd", "1c", 0.5, 0, 0.3163], ["Pd", "2g", 0, 0.2509, 0.4922], ["Pd", "2h", 0.5, 0.2521, 0.8206]], "relaxed_in": "r²SCAN", "before_relaxation": {"source": "a calculated one, made by putting other elements into a structure from the Materials Project or the Crystallography Open Database and relaxing it with the learned potential PET-OMat", "space_group": "Pmm2", "cell": {"a": 4.522, "b": 5.506, "c": 4.853}, "sites": [["Ti", "1a", 0, 0, 0], ["Mo", "1d", 0.5, 0.5, 0.3198], ["Pd", "1b", 0, 0.5, 0.0046], ["Pd", "1c", 0.5, 0, 0.3215], ["Pd", "2g", 0, 0.2516, 0.4922], ["Pd", "2h", 0.5, 0.2517, 0.8258]]}}, "values": {"formation_energy_eV_per_atom": -0.34, "energy_above_hull_meV_per_atom": 43, "cohesive_energy_eV_per_atom": 4.7, "band_gap_eV": 0.0, "states_at_fermi_level_per_eV_per_atom": 0.67, "unenhanced_sommerfeld_coefficient_mJ_per_K2_per_mol_of_atoms": 1.59, "density_g_per_cm3": 10.96, "volume_Å3_per_atom": 14.81, "magnetic_order": "none", "dimensions_of_bonding": 3, "is_polar": true, "nearest_neighbours_Å": {"Mo–Pd": 2.7, "Pd–Pd": 2.7, "Ti–Pd": 2.72}, "neighbours": {"Ti": "12 Pd at 2.72 to 2.81 Å [anticuboctahedron]", "Mo": "12 Pd at 2.70 to 2.80 Å [anticuboctahedron]", "Pd1": "2 Mo at 2.70 Å, 8 Pd (2 at 2.72, 4 at 2.77 and 2 at 2.82 Å) and 2 Ti at 2.72 Å [anticuboctahedron]", "Pd2": "2 Ti at 2.72 Å, 2 Mo at 2.72 Å and 8 Pd (2 at 2.76, 4 at 2.77 and 2 at 2.80 Å) [anticuboctahedron]", "Pd3": "8 Pd at 2.71 to 2.82 Å, 2 Ti at 2.74 and 2.81 Å and 2 Mo at 2.77 Å [anticuboctahedron]", "Pd4": "8 Pd at 2.70 to 2.80 Å, 2 Mo at 2.73 and 2.80 Å and 2 Ti at 2.78 Å [anticuboctahedron]"}, "shortest_distances_of_other_pairs_Å": {"Ti–Mo": 3.84}, "lowest_mixture_of_other_formulas": [{"formula": "TiPd5", "space_group": "Cmmm", "share_of_atoms": 0.75, "formation_energy_eV_per_atom": -0.491, "structure_is_by_analogy": true}, {"formula": "MoPd2", "space_group": "Immm", "share_of_atoms": 0.188, "formation_energy_eV_per_atom": -0.079, "structure_is_from": "the Materials Project"}, {"formula": "Mo", "share_of_atoms": 0.062}], "energy_above_that_mixture_meV_per_atom": 43}, "notes_on_the_results": {"notes": ["No lower state came from starting with parallel or opposed spins."]}, "run_times": {"relaxation_and_ground_state": ["The learned potential PET-MAD, first guess at the structure, which DFT may not use (8 atoms): 12 s on 4 vCPUs (AMD EPYC).", "r²SCAN single point, 11 runs: from 16 s (8 atoms, 256 k-points, light settings) to 2.8 min (16 atoms, 128 k-points, spin-polarised, light settings) on 4 vCPUs, summing to 9.1 min.", "r²SCAN relaxation (8 atoms, 300 k-points, 4 steps): 15 s on 4 vCPUs (AMD EPYC 9R45).", "r²SCAN single point with band energies (8 atoms, 360 k-points, bands at 320 k-points): 59 s on 4 vCPUs (Intel Xeon Platinum 8488C).", "Together these used 42 vCPU-minutes."]}}